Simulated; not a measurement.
{"formula": "Rb2ThI5Br", "space_group": "I4mm", "property": "refractive index and optical absorption", "method": {"name": "r²SCAN+rVV10 by independent particles, moved to HSE06's gap, without excitons, local fields, phonons or spin–orbit coupling", "program": "dft", "known_error": "In our tests on 54 crystals with direct gaps over 1.2 eV, it missed the refractive index measured below the gap by 3% on average, while Abbe numbers were about a quarter too high, and absorption near the edge was often only half the measured."}, "notes": ["If p, d or f levels of I form a band edge, spin–orbit coupling mixes them, which can brighten a weak or forbidden transition, though not one that parity forbids, and can shrink the spread between polarisations.", "The onsets share the error of HSE06's gap. In our tests on 150 semiconductors to which it gave 1 to 4 eV, HSE06 missed the measured gap by 0.3 eV on average, and was up to about 1 eV too narrow in ionic ones.", "The remaining notes are on the crystal's structure and ground state.", "The gap of a halide in r²SCAN+rVV10 is typically 25 to 35% too narrow, by our tests.", "With spin–orbit coupling a gap in r²SCAN+rVV10 is usually too narrow, so it needn't be nearer the real one than the gap without."], "caution": "Some of these results are doubtful; see the notes after them.", "values": {"refractive_index_at_long_wavelengths": 1.95, "electronic_permittivity": 3.81, "refractive_index_at_589_nm": 2.03, "refractive_index_at_589_nm_by_polarisation": {"across c": 2.04, "along c": 2.01}, "birefringence_at_long_wavelengths": 0.019, "birefringence_at_589_nm": 0.024, "abbe_number": 16, "onset_of_direct_absorption_at_1_per_μm_eV": 3.95, "onset_above_band_gap_eV": 0.17, "onset_of_direct_absorption_at_10_per_μm_eV": 4.21, "direct_absorption_at_589_nm_per_μm": 0, "efficiency_of_an_ideal_solar_cell_0.5_μm_thick_by_direct_absorption_percent": 0.1}, "structure": {"cell": {"a": 8.425, "c": 11.38}, "sites": [["Rb", "4b", 0, 0.5, 0], ["Th", "2a", 0, 0, 0.2533], ["I", "2a", 0, 0, 0.9864], ["I", "8c", 0.243, 0.243, 0.7459], ["Br", "2a", 0, 0, 0.4996]], "relaxed_in": "r²SCAN+rVV10", "starting_structure": "a calculated one from the Alexandria database"}, "ground_state": {"method": "r²SCAN+rVV10", "program": "dft", "energy_above_hull_meV_per_atom": 33, "magnetic_order": "none"}, "notes_on_the_results": {"notes": ["Every transition is moved up by 0.41 eV, which makes the least direct gap 3.78 eV, as in HSE06. That is also its band gap.", "The transition across r²SCAN+rVV10's least direct gap, at Γ, is weak: its Kane energy 2|p|²/m is 0.02 eV, as a mean over polarisations (0.02 across c and 0.00 along c). That is summed over the 2 transitions within about 0.03 eV of the lowest. The first transition at that point whose mean Kane energy is 1 eV or more lies 0.16 eV higher.", "Some polarisation reaches 1 per μm at 3.92 eV, and at 4.06 eV all of them do, a spread of 0.14 eV. By axis, it is first reached at 4.06 eV across c and 3.92 eV along c.", "Up to 11 eV, the mean ε₂, smoothed by 0.1 eV, has peaks of 4.8 at 4.6 eV and 6.7 at 7.7 eV.", "Spin–orbit coupling, which is left out, narrows the least direct gap by 0.25 eV, and may move the onsets by as much."]}, "run_times": {"this_property": ["HSE06 single point with band energies (9 atoms, 16 k-points, bands at 2 k-points): 23 s on 16 vCPUs (Intel Xeon).", "r²SCAN+rVV10 single point with independent-particle optics (9 atoms, 75 k-points, 140 bands, k·p interpolation between the k-points): 1.8 min on 4 vCPUs (Intel Xeon).", "r²SCAN+rVV10 single point with independent-particle optics (9 atoms, 75 k-points, 1 k-point for the optics, 38 empty bands): 30 s on 4 vCPUs (AMD EPYC).", "Together these used 15 vCPU-minutes."]}}